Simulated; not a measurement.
{"formula": "YMgZn11", "space_group": "C2/m", "property": "relaxed structure and formation energy", "method": {"name": "r²SCAN", "program": "dft", "known_error": "On alloys and other crystals with few anions or none in our tests, it missed measured formation enthalpies by 0.05 eV per atom and volumes by 1.5% on average. Its competing phases and elements may have used any of our builds. Put on one zero, their energies agreed within 0.13 meV per atom in nine of ten, but about one magnetic run in fifty ended in another state."}, "notes": ["A learned potential took the relaxation's first steps, and DFT finished it. No distortion of lower symmetry was looked for, except any that an order of spins or orbitals brings, so the crystal may be unstable against one.", "The hull is built from a list of measured and predicted phases of these elements, in the same method. Most of those were relaxed by a learned potential and then loosely by DFT, which in a few left the potential's cell as it was.", "In our tests the cohesive energies of 22 transition metals missed by 0.4 eV per atom on average, and a compound carries its elements' errors in proportion.", "The states at the Fermi level are averaged over about 0.1 eV.", "A label such as Zn1 counts that element's sites, in the structure's order.", "The formation energy is relative to hcp Y (ferromagnetic in r²SCAN, unlike the real metal; the moments lower that metal by about 40 meV per Y atom), hcp Mg and hcp Zn.", "Our list of phases has no other structure of this formula, so none was compared."], "structure": {"cell": {"a": 5.257, "b": 12.352, "c": 6.777, "beta": 112.39}, "sites": [["Y", "2a", 0, 0, 0], ["Mg", "2c", 0, 0, 0.5], ["Zn", "2d", 0, 0.5, 0.5], ["Zn", "4e", 0.25, 0.25, 0], ["Zn", "8j", 0.1014, 0.39, 0.214], ["Zn", "8j", 0.1856, 0.18, 0.3503]], "relaxed_in": "r²SCAN", "before_relaxation": {"source": "a calculated one from the Alexandria database", "space_group": "C2/m", "cell": {"a": 5.38, "b": 12.507, "c": 6.845, "beta": 112.86}, "sites": [["Y", "2a", 0, 0, 0], ["Mg", "2c", 0, 0, 0.5], ["Zn", "2d", 0, 0.5, 0.5], ["Zn", "4e", 0.25, 0.25, 0], ["Zn", "8j", 0.1022, 0.3907, 0.2131], ["Zn", "8j", 0.1842, 0.1789, 0.3505]]}}, "values": {"formation_energy_eV_per_atom": -0.186, "energy_above_hull_meV_per_atom": 60, "cohesive_energy_eV_per_atom": 1.88, "band_gap_eV": 0.0, "states_at_fermi_level_per_eV_per_atom": 0.19, "unenhanced_sommerfeld_coefficient_mJ_per_K2_per_mol_of_atoms": 0.44, "density_g_per_cm3": 6.79, "volume_Å3_per_atom": 15.65, "magnetic_order": "none", "dimensions_of_bonding": 3, "is_polar": false, "nearest_neighbours_Å": {"Zn–Zn": 2.54, "Mg–Zn": 2.63, "Y–Zn": 3.13}, "neighbours": {"Y": "18 Zn at 3.13 to 3.41 Å and 2 Mg at 3.39 Å", "Mg": "10 Zn (6 at 2.63 and 4 at 2.77 Å) and 2 Y at 3.39 Å [icosahedron]", "Zn1": "8 Zn (4 at 2.58 and 4 at 2.73 Å), 2 Mg at 2.63 Å and 2 Y at 3.41 Å [icosahedron]", "Zn2": "10 Zn at 2.54 to 2.74 Å and 2 Y at 3.36 Å [icosahedron]", "Zn3": "9 Zn at 2.54 to 2.98 Å, 1 Mg at 2.63 Å and 2 Y at 3.23 and 3.26 Å [distorted icosahedron]", "Zn4": "11 Zn at 2.55 to 3.15 Å, 1 Mg at 2.77 Å and 1 Y at 3.13 Å"}, "lowest_mixture_of_other_formulas": [{"formula": "Y2Zn17", "space_group": "R-3m", "share_of_atoms": 0.585, "formation_energy_eV_per_atom": -0.283, "structure_is_from": "the Materials Project"}, {"formula": "MgZn2", "space_group": "P6_3/mmc", "share_of_atoms": 0.231, "formation_energy_eV_per_atom": -0.165, "structure_is_from": "the Materials Project"}, {"formula": "YZn11", "space_group": "I4_1/amd", "share_of_atoms": 0.185, "formation_energy_eV_per_atom": -0.232, "structure_is_by_analogy": true}], "energy_above_that_mixture_meV_per_atom": 60}, "notes_on_the_results": {"notes": ["No lower state came from starting with parallel spins."]}, "run_times": {"relaxation_and_ground_state": ["The learned potential PET-MAD, first guess at the structure, which DFT may not use (13 atoms): 12 s on 4 vCPUs (AMD EPYC).", "r²SCAN single point, 2 runs (13 atoms): 14 s (48 k-points, spin-polarised) and 16 s (192 k-points, light settings) on 4 vCPUs (AMD EPYC).", "r²SCAN single point, 3 runs (13 atoms): from 11 s (192 k-points, spin-polarised, light settings) to 14 s (450 k-points) on 16 vCPUs (AMD EPYC), summing to 38 s.", "r²SCAN relaxation, 2 runs (13 atoms): 16 s (450 k-points, 4 steps) and 17 s (240 k-points, 5 steps) on 16 vCPUs (AMD EPYC).", "r²SCAN single point with band energies (13 atoms, 240 k-points, bands at 338 k-points): 17 s on 16 vCPUs (AMD EPYC).", "Together these used 26 vCPU-minutes."]}}